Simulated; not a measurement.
{"formula": "Y4GeBi2", "space_group": "I-42d", "property": "electric field gradients and quadrupole couplings", "method": {"name": "r²SCAN+rVV10", "program": "dft", "known_error": "In our tests on 74 crystals, none a known magnet or with a U, 83 quadrupole couplings lay typically 10% from the measured ones, but small ones can be far off, and in four salts with nearly degenerate d orbitals Fe's Mössbauer splittings were mostly 1.6 to 3 times too large."}, "notes": ["The gradients are for atoms at rest. Vzz is the tensor's principal value of largest size. A coupling is the size of eQVzz/h, for the isotope's tabulated quadrupole moment Q (Stone, IAEA, INDC(NDS)-0833, 2021, and for Bi arXiv:2503.19488). The gradients are calculated with harder PAW data than usual, which can change the gradients at elements other than Bi by about a tenth.", "Spin–orbit coupling is left out, which can move the gradients at and beside Bi. In our tests it moved some heavy elements' by next to nothing, and Bi's in Bi₂Se₃ by over half.", "The gradients are those of the magnetic state, whose order, uneven filling of the orbitals or slight distortion can give a site a gradient or an asymmetry that the structure's symmetry forbids. Where it makes a site's atoms differ, the largest is given. An NQR line leaves out the hyperfine field of that order, which would split it.", "The remaining notes are on the crystal's structure and ground state.", "r²SCAN+rVV10 can give a metal moments that are too large, or that the real one lacks, and can choose the wrong order."], "caution": "Some of these results are doubtful; see the notes after them.", "structure": {"cell": {"a": 9.067, "c": 9.438}, "sites": [["Y", "16e", 0.0703, 0.1934, 0.2949], ["Ge", "4a", 0, 0, 0], ["Bi", "8d", 0.3876, 0.25, 0.125]], "relaxed_in": "r²SCAN+rVV10", "starting_structure": "a guess, made by putting other elements into a structure that a learned potential had relaxed, and scaling its cell"}, "values": {"sites": {"Y": {"Vzz_1e21_V_per_m2": 2.3, "asymmetry": 0.95}, "Ge": {"Vzz_1e21_V_per_m2": 8.05, "asymmetry": 0.0, "isotope": "73Ge", "quadrupole_coupling_size_MHz": 38.1, "highest_NQR_line_MHz": 6.36}, "Bi": {"Vzz_1e21_V_per_m2": -18.2, "asymmetry": 0.92, "Vzz_axis": "at 14° to its shortest bond (to Y)", "isotope": "209Bi", "quadrupole_coupling_size_MHz": 186, "highest_NQR_line_MHz": 28.7}}}, "ground_state": {"method": "r²SCAN+rVV10", "program": "dft", "energy_above_hull_meV_per_atom": 49, "magnetic_order": "ferromagnetic"}, "notes_on_the_results": {"notes": ["By Löwdin's projections, Bi's p orbital along the axis of Vzz holds 1.33 electrons, and the two across it 1.28 each on average. These counts move charge from anions to cations, so they compare only between sites with like neighbours, and to about 0.03 electron. In our tests an imbalance of under 0.2 electron followed the gradient poorly.", "At Y and Ge, a coarser mesh of k-points may change the gradient by up to a quarter, or by 0.04 × 10²¹ V/m² where it is small.", "Where the asymmetry is near 1, Vzz's sign and axis say little."]}, "run_times": {"this_property": ["r²SCAN+rVV10 single point with electric field gradients, 2 runs (14 atoms, spin-polarised, 800 eV cutoff): 4.5 min (256 k-points) and 5.7 min (8×8×8 k-mesh) on 16 vCPUs (AMD EPYC).", "r²SCAN+rVV10 single point (14 atoms, 256 k-points, spin-polarised): 79 s on 16 vCPUs (Intel Xeon).", "Together these used 3.1 vCPU-hours."]}}